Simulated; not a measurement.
{"formula": "CsCl", "space_group": "Pm-3m", "property": "relaxed structure and ground state", "method": {"name": "r²SCAN0", "program": "dft", "in_general": "The crystal is relaxed with density functional theory in a plane-wave PAW code, using r²SCAN0, a hybrid of r²SCAN with a quarter of exact exchange, with spin. DFT starts from a learned potential's guess (PET-MAD or PET-OMat) where that lies near the starting structure, and from the starting structure too where the guess goes far. A few collinear magnetic orders are tried wherever a moment survives, and the relaxation keeps the starting symmetry unless such an order lowers it. All this is at 0 K, for perfectly ordered crystals, without zero-point energy, spin–orbit coupling, a Hubbard U or long-range dispersion forces. Here r²SCAN relaxes each crystal first and searches its magnetic orders. r²SCAN0 then relaxes it again on a coarser k-mesh, and its energy is corrected to the usual mesh by the change that r²SCAN shows between the two. In HSE06, where we tested it, that leaves an error of about 2 meV per atom in an insulator, and up to 20 in a metal. Where both functionals give a crystal no moments and a gap of over 0.15 eV, and r²SCAN shows that the coarser mesh displaces its structure, that is corrected in the same way."}, "structure": {"cell": {"a": 4.127}, "sites": [["Cs", "1a", 0, 0, 0], ["Cl", "1b", 0.5, 0.5, 0.5]], "relaxed_in": "r²SCAN0", "starting_structure": "a measured one from the Crystallography Open Database", "before_relaxation": {"space_group": "Pm-3m", "cell": {"a": 4.115}, "sites": [["Cs", "1a", 0, 0, 0], ["Cl", "1b", 0.5, 0.5, 0.5]]}}, "values": {"volume_Å3_per_atom": 35.16, "density_g_per_cm3": 3.98, "formation_energy_eV_per_atom": -2.271, "band_gap_eV": 7.72, "least_direct_gap_eV": 7.72, "magnetic_order": "none"}, "measured": ["Measured at an unlisted temperature: a = 4.123 Å (Wyckoff, Crystal Structures, volume 1, 1963; COD 9008789). The relaxed volume is 0.3% larger.", "The calculation began from the structure of COD 9009743 (the Crystallography Open Database).", "That cell is probably in kX units, and so 0.2% too short, which makes its volume 0.6% too small."], "notes_on_the_results": {"notes": ["Relaxed CsCl: space group Pm-3m, 2 atoms in the primitive cell, 35.16 Å³ per atom, 3.98 g/cm³", "Neighbours: Cs has 8 Cl at 3.57 Å [CsCl₈ cube]. Cl has 8 Cs at 3.57 Å.", "Formation energy: −2.271 eV per atom, from bcc Cs (space group Im-3m) and Cl₂ molecules.", "Magnetism: no moments.", "r²SCAN had relaxed the crystal to 35.49 Å³ per atom.", "Band gap (r²SCAN0): 7.72 eV, direct, at Γ. On this structure r²SCAN's gap is 5.90 eV, and direct."]}, "run_times": {"this_calculation": ["r²SCAN single point, 3 runs (2 atoms): from 2 s (9×9×9 k-mesh) to 3 s (54 k-points) on 4 vCPUs (Intel Xeon), summing to 8 s.", "r²SCAN relaxation, 2 runs (2 atoms): 2 s (128 k-points, 4 steps) and 3 s (9×9×9 k-mesh, 2 steps) on 4 vCPUs (Intel Xeon 6975P-C).", "r²SCAN0 relaxation (2 atoms, 54 k-points, 4 steps): 27 s on 16 vCPUs (Intel Xeon).", "r²SCAN single point with band energies, 2 runs (2 atoms, 128 k-points): 1 s (bands at 2 k-points) and 2 s (bands at 48 k-points) on 4 vCPUs (Intel Xeon).", "r²SCAN0 single point with band energies (2 atoms, 5×5×5 k-mesh, bands at 3 k-points): 36 s on 16 vCPUs (Intel Xeon).", "Together these used 18 vCPU-minutes."]}}